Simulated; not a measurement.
{"formula": "CaPdO(AsO4)", "space_group": "P-1", "property": "orbital make-up of the electronic states", "method": {"name": "r²SCAN, with Löwdin's projections of the states", "program": "our DFT code", "known_error": "In our tests on 61 crystals, our DFT code and VASP agreed within 0.05 eV on a centre and 1 point on a share nine times in ten, but another choice of orbitals often changes a share by 10 to 60% of itself, and typically moves a centre by 0.1 eV, or by 0.3 for an early metal's d and 0.7 for a metal's p."}, "notes": ["Our DFT code projects the states on free atoms' orbitals, made orthogonal by Löwdin's method, and our own script averages over energy, so counts and shares are approximate.", "A shell's centre is the mean energy of the middle 80% of its filled states, over all its element's atoms, and its marks are the means around their 10% and 90% points. Its count includes its share of the bonds, so a formally empty shell has one too.", "What a shell has below the lowest energy that is counted, as in the 2s bands of N, O and F, is left out, so its count can be short.", "Energies are from the valence-band top, and states are counted down to −12 eV, or −17 for As 4s. A shell may have gaps between its marks, so its centre is a mean and needn't be a level. Weight in a distant band can pull a mark far out, and the centre too.", "The shares of the highest filled and the lowest empty state are means over any states that are degenerate with them. Those within 0.3 eV can differ, since a flatter band nearby can outweigh that state.", "The rest of the states lies in shells that aren't named, such as most elements' outer s, or in no orbital, as between the atoms. Most metals' empty p shells aren't projected on, so their neighbours' counts and shares take in part of that weight.", "The empty d shell of Ca is projected on for the shares, and not for the counts.", "The d shell of Ca is wide enough to take in part of the neighbours' states, so its weight in the filled states can be too high.", "The remaining notes are on the crystal's structure and ground state.", "r²SCAN can choose the wrong magnetic order, or give one to a crystal that really has none."], "caution": "The crystal's structure or ground state is in some doubt; see the notes after the results.", "values": {"filled_shells": {"Pd 4d": {"electrons_per_atom": 8.2, "centre_eV": -3.0, "lower_mark_eV": -6.2, "upper_mark_eV": -0.6}, "As 4s": {"electrons_per_atom": 0.5, "centre_eV": -9.74, "lower_mark_eV": -9.9, "upper_mark_eV": -8.1}, "As 4p": {"electrons_per_atom": 1.2, "centre_eV": -6.06, "lower_mark_eV": -6.9, "upper_mark_eV": -3.6}, "O 2p": {"electrons_per_atom": 5.0, "centre_eV": -3.84, "lower_mark_eV": -6.9, "upper_mark_eV": -1.6}}, "shares_within_0.3_eV_of_the_valence_band_top_percent": {"Pd 4d": 54, "O 2p": 38, "Ca 3d": 1, "As 4p": 1, "the rest": 6}, "shares_within_0.3_eV_of_the_conduction_band_bottom_percent": {"O 2p": 54, "Pd 4d": 41, "Ca 3d": 1, "the rest": 3}, "shares_of_the_highest_filled_state_percent": {"Pd 4d": 54, "O 2p": 38, "Ca 3d": 1, "the rest": 6}, "shares_of_the_lowest_empty_state_percent": {"O 2p": 52, "Pd 4d": 42, "Ca 3d": 1, "As 4p": 1, "the rest": 3}}, "structure": {"cell": {"a": 5.689, "b": 6.053, "c": 6.91, "alpha": 107.83, "beta": 98.16, "gamma": 111.4}, "sites": [["Ca", "2i", 0.3478, 0.6977, 0.2328], ["Pd", "1a", 0, 0, 0], ["Pd", "1b", 0, 0, 0.5], ["As", "2i", 0.3314, 0.6587, 0.7406], ["O", "2i", 0.0714, 0.9017, 0.2376], ["O", "2i", 0.0823, 0.6474, 0.8536], ["O", "2i", 0.2946, 0.3635, 0.5848], ["O", "2i", 0.3736, 0.8493, 0.6065], ["O", "2i", 0.4023, 0.2488, 0.0488]], "relaxed_in": "r²SCAN", "starting_structure": "a calculated one from the Alexandria database"}, "ground_state": {"method": "r²SCAN", "program": "our DFT code", "energy_above_hull_meV_per_atom": 79, "magnetic_order": "antiferromagnetic"}, "notes_on_the_results": {"notes": ["The remaining notes are on the crystal's structure and ground state.", "The crystal's relaxation began in space group C2/c with 16 atoms in the primitive cell, and didn't keep that symmetry.", "Against the structure on which the magnetic orders were first compared, the lowest one's relaxation strains the crystal by up to 5.8% and shifts atoms by up to 0.29 Å.", "Without a U, the gap in r²SCAN of a compound with moments on an open d shell can be several times too narrow."]}, "run_times": {"this_property": ["Our DFT code, r²SCAN single point with density of states, 2 runs (32 atoms, 75 k-points, 540-point k-mesh for the density of states, spin-polarised): 4.6 to 5.0 min each on 16 vCPUs (AMD EPYC).", "Of these, the runs added for the analysis of the shells (methods run: r²SCAN) used 74 vCPU-minutes.", "Of these, the runs added for the analysis of the band edges (methods run: r²SCAN) used 79 vCPU-minutes.", "A calculation may also rest on runs that weren't added for it."]}}